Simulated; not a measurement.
{"formula": "FeAs4", "space_group": "C222_1", "property": "point defect", "of": {"defect": "P on As's site", "site": ["As", "8c", 0.2189, 0.4772, 0.7022]}, "method": {"name": "r²SCAN supercell at one k-point, searched from several starting structures in PBEsol, corrected for its size, and set against HSE06's band edges", "program": "VASP 6.6.1, with our DFT code for the band edges and the permittivity, and pydefect 0.10.1 for the correction"}, "notes": ["An electron that might trap itself beside it wasn't sought. Only the nearest neighbours are listed, so longer bonds may be left out. HSE06 may make the gap of a non-magnetic compound of Fe far too wide, as it does pyrite's by over 1 eV, so levels may lie nearer one edge or both than is given. The edges' error also passes into the formation energies of charged states, and of those with a shallow or localised carrier.", "The remaining notes are on the crystal's structure and ground state.", "r²SCAN puts the magnetic metals Cr, Fe and Co too low in energy beside many of their compounds, so one that has been made can seem unstable, most of all where that element is among its competing phases."], "caution": "Some of these results are doubtful; see the notes after them.", "structure": {"cell": {"a": 5.389, "b": 10.97, "c": 5.931}, "sites": [["Fe", "4b", 0, 0.1787, 0.25], ["As", "8c", 0.1815, 0.1881, 0.6242], ["As", "8c", 0.2189, 0.4772, 0.7022]], "relaxed_in": "r²SCAN", "starting_structure": "a calculated one from the Alexandria database"}, "values": {"host_band_gap_eV": 1.5, "stable_charges": [0], "transition_levels": [], "formation_energy_with_fermi_level_at_valence_band_top_eV": {"0": 0.25}, "formation_energy_with_fermi_level_in_mid_gap_eV": 0.25, "growth_for_these_energies": {"favours_the_defect": "most", "chemical_potentials_from_elements_at_0_K_eV": {"P": -0.5, "As": 0.0}, "in_equilibrium_with": ["the phases into which the crystal would decompose, in its place", "elemental As", "solid FeAs₂ from the Materials Project", "solid FeP from the Materials Project"]}}, "ground_state": {"method": "r²SCAN", "program": "our DFT code", "energy_above_hull_meV_per_atom": 30, "magnetic_order": "none"}, "notes_on_the_results": {"notes": ["Charges from +2 to −2 were calculated, in a supercell of 60 atoms whose images lie 11.0 Å apart. There, at one mean-value k-point, away from Γ, VASP relaxed 16 defect structures with PBEsol, and then, with r²SCAN, the best at each charge that the defect held. A relaxation stops, often at its first step in the second functional, once it is predicted to gain under 4 meV more in the first or 8 meV in the second, and that gain is counted. One that runs out of steps may have up to 50 meV left. The size correction (after Kumagai and Oba) uses a static permittivity of 28 to 33 by axis. Of two sites it is on the one that is lowest at a charge of 0, by 0.15 eV in PBEsol. Its other charges were started only there, and on another site its levels may differ.", "Aligned by the mean electrostatic potential, HSE06's valence-band top lies 0.59 eV below r²SCAN's, and its conduction-band bottom 0.36 eV above r²SCAN's, whose gap is 0.55 eV with the supercell's settings. Unless it is said below, a deep level stays put while those edges move, so its depth changes by that edge's shift.", "The defect is neutral at every Fermi level, with no level in the gap.", "At a charge of 0, it has 1 Fe at 2.20 Å and 3 As at 2.36 to 2.52 Å, where As had 1 Fe at 2.30 Å and 3 As at 2.43 to 2.59 Å.", "These energies put the crystal 30 meV per atom above its competing phases of other formulas, so it is taken as level with them, which narrows the chemical potentials' range or fixes them.", "The remaining notes are on the crystal's structure and ground state.", "Another structure of this formula, one built by analogy with a form of FeP₄, in space group C2/c, lies 13 meV per atom below the crystal.", "At its size, the gap in r²SCAN is typically 20 to 40% too narrow, by our tests, and can be under half the real one."], "on_the_method": {"known_error": "This sort of defect wasn't checked systematically, but donors' levels deeper than 0.1 eV were 0.4 eV from measured ones on average, and anion vacancies' 0.6 eV; formation energies were 0.5 eV off for Schottky and Frenkel pairs, nearly all in halides, and a like calculation of neutral oxygen vacancies was 0.8 eV off."}}, "run_times": {"this_property": ["Our DFT code, r²SCAN single point (10 atoms, 72 k-points): 19 s on 4 vCPUs (Intel Xeon).", "Our DFT code, HSE06 single point with band energies (10 atoms, 90 k-points, bands at 10 k-points): 3.8 min on 16 vCPUs (Intel Xeon).", "Our DFT code, r²SCAN single point with band energies (10 atoms, 135 k-points, bands at 4 k-points): 19 s on 4 vCPUs (Intel Xeon).", "Our DFT code, r²SCAN DFPT Γ-point phonons, permittivity and Born charges with their ground state (10 atoms, 240 k-points, further k-points of its own for the field's response): 72 s on 16 vCPUs (Intel Xeon).", "pydefect, finite-size charge corrections, 12 runs: 2 to 3 s each on 4 vCPUs (AMD EPYC), summing to 33 s.", "Its runs, timed or not, include those on the perfect crystal, and any on an element, but not those behind its hull of competing phases."]}}